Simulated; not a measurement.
{"formula": "LiGdCu2P2", "space_group": "P-3m1", "property": "magnetic ground state among collinear orders", "method": {"name": "r²SCAN", "program": "dft", "known_error": "On compounds whose moments are Gd's in our tests, it told rightly whether a magnet has a net moment or is an antiferromagnet in 74 of 88, and gave a net moment to 14 of the 68 antiferromagnets. Its competing phases and elements may have used any of our builds. Put on one zero, their energies agreed within 0.13 meV per atom in nine of ten, but about one magnetic run in fifty ended in another state."}, "notes": ["The moments are spins alone, and a site's is that within a sphere whose radius is about 0.4 of its atom's shortest bond.", "The polarisation is averaged over about 0.1 eV.", "r²SCAN can choose the wrong magnetic order in a metal."], "caution": "Some of these results are doubtful; see the notes after them.", "values": {"magnetic_order": "ferromagnetic", "kind_of_order_is_decided_in_this_method": false, "net_moment_μB_per_formula_unit": 7.0, "magnetisation_T": 0.9, "site_moments_μB": {"Gd": 7.01, "P": -0.04}, "spin_polarisation_at_fermi_level_percent": 61, "list_of_orders": [{"order": "parallel spins", "energy_meV_per_magnetic_atom": 0}, {"order": "spins opposed in none of the Gd–Gd pairs at 3.98 Å, all at 6.63 Å and none at 6.89 Å", "energy_meV_per_magnetic_atom": 3.3}, {"order": "spins opposed in 2/3 of the Gd–Gd pairs at 3.98 Å, all at 6.63 Å and 2/3 at 6.89 Å", "energy_meV_per_magnetic_atom": 4.1}, {"order": "spins opposed in 2/3 of the Gd–Gd pairs at 3.98 Å, none at 6.63 Å and 2/3 at 6.89 Å", "energy_meV_per_magnetic_atom": 4.7}]}, "structure": {"cell": {"a": 3.977, "c": 6.626}, "sites": [["Li", "1a", 0, 0, 0], ["Gd", "1b", 0, 0, 0.5], ["Cu", "2d", "1/3", "2/3", 0.1649], ["P", "2d", "1/3", "2/3", 0.7656]], "relaxed_in": "r²SCAN", "starting_structure": "a calculated one, made by putting other elements into a structure from the Materials Project or the Crystallography Open Database and relaxing it with the learned potential PET-OMat"}, "ground_state": {"method": "r²SCAN", "program": "dft", "energy_above_hull_meV_per_atom": 0}, "notes_on_the_results": {"notes": ["By their coarse meshes of k-points, the list's energies can be several meV off.", "The magnetic order is undecided, since the lowest states are too close to rank with confidence. One of them has opposed spins and no net moment, and the values are for another.", "This is the lowest state found from six collinear starts. The list's distances and energies, per Gd, are from rougher runs with fewer k-points, on the structure relaxed from parallel spins. With the full k-points, and relaxed only where that promised a gain, the best other state lies 2.3 meV per Gd higher. The list leaves out further states, from +4.7 up."]}}